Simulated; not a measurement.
{"formula": "Y4AgBiS8", "space_group": "R3m", "property": "refractive index and optical absorption", "method": {"name": "r²SCAN with spin–orbit coupling, by independent particles, with the shift that would give HSE06's gap without the coupling, and without excitons, local fields or phonons", "program": "dft", "known_error": "In our tests it missed 15 measured gaps of compounds of Tl, Pb or Bi by 0.4 eV on average, mostly too low, and eight refractive indices were 4% too high."}, "notes": ["Each transition is smeared by 0.1 eV, which limits how well an onset is placed.", "The remaining notes are on the crystal's structure and ground state.", "r²SCAN+rVV10 puts Cu's and Ag's filled d levels too high, so such a compound's gap is typically 0.6 to 1.1 eV too narrow, and can close.", "With spin–orbit coupling a gap in r²SCAN+rVV10 is usually too narrow, so it needn't be nearer the real one than the gap without."], "structure": {"cell": {"a": 7.982, "c": 19.795}, "sites": [["Ag", "3a", 0, 0, 0], ["Y", "3a", 0, 0, 0.2557], ["Y", "9b", 0.1708, 0.8292, 0.4626], ["Bi", "3a", 0, 0, 0.6383], ["S", "3a", 0, 0, 0.3885], ["S", "3a", 0, 0, 0.871], ["S", "9b", 0.1599, 0.8401, 0.7172], ["S", "9b", 0.1748, 0.8252, 0.2074]], "relaxed_in": "r²SCAN+rVV10", "starting_structure": "a calculated one from the Alexandria database"}, "values": {"refractive_index_at_long_wavelengths": 2.5, "electronic_permittivity": 6.26, "refractive_index_at_589_nm": 2.73, "refractive_index_at_589_nm_by_polarisation": {"across c": 2.72, "along c": 2.75}, "birefringence_at_long_wavelengths": 0.023, "birefringence_at_589_nm": 0.038, "abbe_number": null, "onset_of_direct_absorption_at_1_per_μm_eV": 2.64, "onset_above_band_gap_eV": 0.05, "onset_of_direct_absorption_at_10_per_μm_eV": 3.0, "direct_absorption_at_589_nm_per_μm": 0, "efficiency_of_an_ideal_solar_cell_0.5_μm_thick_by_direct_absorption_percent": 9.4}, "ground_state": {"method": "r²SCAN+rVV10", "program": "dft", "energy_above_hull_meV_per_atom": 63, "magnetic_order": "none"}, "notes_on_the_results": {"notes": ["Every transition is moved up by 0.42 eV, which without the coupling would make the least direct gap 2.95 eV, as in HSE06. The coupling narrows r²SCAN's least direct gap by 0.32 eV, to 2.21 eV, which the shift makes 2.62 eV. It narrows r²SCAN's band gap by 0.20 eV, and the same change turns the 2.79 eV in HSE06 into 2.59 eV.", "Some polarisation reaches 1 per μm at 2.62 eV, and at 2.73 eV all of them do, a spread of 0.10 eV. By axis, it is first reached at 2.73 eV across c and 2.62 eV along c.", "Up to 10 eV, the mean ε₂, smoothed, has peaks of 4.5 at 3.3 eV and 8.5 at 4.3 eV.", "The mean index rises by 0.2676 from 656 to 486 nm, for an Abbe number of 6.5, which doesn't count, since the crystal absorbs at or near those wavelengths.", "Sunlight (AM1.5G) offers 5.1 mA/cm² above the band gap of 2.59 eV, of which a film 500 nm thick on a mirror, with no reflection at its front, absorbs 4.5. With only the radiative loss of a perfect absorber with that gap, a film's efficiency would be 9.4%.", "Without the coupling, by the same functional and shift, absorption would reach 1 per μm at 2.96 eV, which is 0.17 eV above its band gap of 2.79 eV; the index at 589 nm would be 2.66; the Abbe number would be 9.8; a film's efficiency would be 4.6%."]}, "run_times": {"this_property": ["r²SCAN single point, 2 runs (14 atoms): 10 s (3×3×3 k-mesh) and 20 s (5×5×5 k-mesh) on 4 vCPUs (AMD EPYC).", "r²SCAN single point with band energies, 4 runs (14 atoms, 3×3×3 k-mesh): from 15 s (bands at 14 k-points) to 23 s (bands at 40 k-points) on 4 vCPUs (AMD EPYC), summing to 72 s.", "HSE06 single point with band energies (14 atoms, 3×3×3 k-mesh, bands at 5 k-points): 45 s on 16 vCPUs (AMD EPYC).", "r²SCAN+SOC single point with band energies (14 atoms, 3×3×3 k-mesh, with a search for the band edges over many further k-points): 19 s on 16 vCPUs (AMD EPYC).", "r²SCAN+SOC single point with independent-particle optics (14 atoms, 50 k-points, 3,200-point k-mesh for the optics, 172 empty bands): 31 min on 32 vCPUs (AMD EPYC).", "r²SCAN single point with independent-particle optics (14 atoms, 50 k-points, 3,200-point k-mesh for the optics, 86 empty bands): 4.8 min on 16 vCPUs (AMD EPYC).", "r²SCAN single point with independent-particle optics (14 atoms, 4×4×4 k-mesh, 86 empty bands): 16 min on 4 vCPUs (AMD EPYC).", "Together these used 19 vCPU-hours."]}}